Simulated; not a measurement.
{"formula": "La3NiPd", "space_group": "P2_1/m", "property": "optical response and colour of a metal", "method": {"name": "r²SCAN", "program": "dft", "known_error": "In our tests on 21 metals, its reflectance near 633 nm missed the measured one by 4 percentage points in the median, but by 19 to 28 in copper, TiN and AuAl₂, and in an earlier test by 38 in VN."}, "notes": ["The spectrum is that of independent particles, without local fields or spin–orbit coupling. The free electrons' damping isn't calculated, but taken as 0.1 eV. The transitions between bands are smeared by 0.1 eV, and their lifetimes, which would smooth peaks and dips, are left out.", "A reflectance is a flat surface's at normal incidence, and the colour is that of its mirror reflection in daylight. They and ε are means over polarisations. The film is free-standing and has that mean ε, and the sunlight is AM1.5G. The sphere is far smaller than the wavelength, and a value for a range is a mean over photon energy.", "r²SCAN misplaces the f levels of La, so the transitions from or to them are unreliable.", "The lowest plasmon is taken as the first energy at which ε₁ rises through zero with an ε₂ under 2, or under 5 if that zero is sharp. The strongest peak of energy loss can lie far higher. Over 8 eV ε₁ often grazes zero, so the plasmon can be many eV wide, and another zero could have counted. Its energy hasn't been tested against measurement."], "structure": {"cell": {"a": 8.469, "b": 3.988, "c": 8.432, "beta": 107.58}, "sites": [["La", "2e", 0.0609, 0.25, 0.2471], ["La", "2e", 0.3208, 0.25, 0.9771], ["La", "2e", 0.6509, 0.25, 0.3949], ["Ni", "2e", 0.071, 0.25, 0.5795], ["Pd", "2e", 0.6438, 0.25, 0.7509]], "relaxed_in": "r²SCAN", "starting_structure": "a calculated one from the Alexandria database"}, "values": {"unscreened_plasma_energy_of_free_electrons_eV": 2.28, "least_unscreened_plasma_energy_over_polarisations_eV": 1.92, "polarisation_of_plasmon_and_onset": "in the direction in which the crystal conducts best", "lowest_plasmon_eV": 10.33, "interband_onset_eV": null, "reflectance_percent": {"450 nm": 52, "550 nm": 59, "633 nm": 63, "650 nm": 63}, "permittivity_at_633_nm": {"ε1": -8.2, "ε2": 19}, "interband_ε2": {"0.5 eV": 92, "0.75 eV": 59, "1 eV": 44, "1.25 eV": 36, "1.5 eV": 28, "2 eV": 18, "3 eV": 10, "5 eV": 5.8}, "plasmonic_quality_−ε1/ε2_at_633_nm": 0.44, "colour_CIELAB": {"L*": 81, "a*": -1, "b*": 6, "C*": 6}, "sunlight_absorbed_by_an_opaque_piece_percent": 37, "daylight_through_a_10_nm_film_percent": 26, "width_of_hyperbolic_range_eV": 0.0, "absorption_of_a_small_sphere_in_water_um2_per_um3": {"400 to 700 nm": 20, "700 to 1350 nm": 4.5}, "mean_interband_ε2_from_800_to_2500_nm": 48}, "ground_state": {"method": "r²SCAN", "program": "dft", "energy_above_hull_meV_per_atom": 36, "magnetic_order": "none"}, "notes_on_the_results": {"notes": ["The free electrons' plasma energy is 2.28 eV (2.8 along b, 2.1 at 28° from c and 1.9 at 46° from a). The plasmon is given for light polarised in the direction in which the crystal conducts best. With the transitions between bands, the lowest plasmon lies at 10.33 eV, where that polarisation's ε₁ rises through zero and ε₂, with the free electrons' part, is 0.77.", "For light polarised in the direction in which the crystal conducts best, the ε₂ of the transitions between bands is already over 1 at 0.3 eV, the lowest energy that is looked at, so no onset is given. A clear window, in which it stays under 1 just above the plasmon, is looked for only where the plasmon lies under 5 eV.", "The absorption of a small sphere of it in water has no strong, clear peak between 0.5 and 5 eV, but rises to 92 μm² per μm³ by 5 eV. The sphere's plasmon needs ε₁ near −3.5 and a small ε₂.", "From 0.3 eV, the lowest energy that is looked at, to 0.77 eV, ε₁ is negative for one polarisation and positive for another. But to count as hyperbolic it has to be larger in size than ε₂ in both, and no such range is 0.05 eV wide. Within that stretch it comes nearest at 0.30 eV, where ε is −63 + 207i along b and 33 + 153i at 47° from a.", "The remaining notes are on the crystal's structure and ground state.", "Another structure of this formula, one from Alexandria in space group C2/m, lies 6 meV per atom below the crystal."]}, "run_times": {"this_property": ["r²SCAN single point with independent-particle optics (10 atoms, 240 k-points, 120-point k-mesh for the optics, 237 bands, k·p interpolation between the k-points): 90 s on 16 vCPUs (AMD EPYC)."]}}